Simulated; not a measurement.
{"formula": "SrMgNiGe2", "space_group": "I-4m2", "property": "electric field gradients and quadrupole couplings", "method": {"name": "r²SCAN", "program": "our DFT code", "known_error": "In our tests on 74 crystals, 83 quadrupole couplings of various elements lay typically 10% from the measured ones, and within 25% four times in five, though small ones can be far off."}, "notes": ["The gradients are for atoms at rest. Vzz is the tensor's principal value of largest size. A coupling is the size of eQVzz/h, for the isotope's tabulated quadrupole moment Q (Stone, IAEA, INDC(NDS)-0833, 2021).", "The gradient at Ni is less sure than the known error says. In our repeats of gradients over 0.3 × 10²¹ V/m² that passed our other checks, our DFT code's and VASP's sizes differed by over a quarter at 17 of 48 sites of Ni and 12 of 44 of Ir, against 4% of all others."], "caution": "Some of these results are doubtful; see the notes after them.", "structure": {"cell": {"a": 4.262, "c": 10.918}, "sites": [["Sr", "2a", 0, 0, 0], ["Mg", "2c", 0, 0.5, 0.25], ["Ni", "2d", 0, 0.5, 0.75], ["Ge", "4e", 0, 0, 0.3819]], "relaxed_in": "r²SCAN", "starting_structure": "a calculated one from the Open Quantum Materials Database"}, "values": {"sites": {"Sr": {"Vzz_1e21_V_per_m2": 1.37, "asymmetry": 0.0, "isotope": "87Sr", "quadrupole_coupling_size_MHz": 10.1, "highest_NQR_line_MHz": 1.68}, "Mg": {"Vzz_1e21_V_per_m2": -0.2, "asymmetry": 0.0, "Vzz_axis": "along c", "isotope": "25Mg", "quadrupole_coupling_size_MHz": 0.946, "highest_NQR_line_MHz": 0.284}, "Ni": {"Vzz_1e21_V_per_m2": 1.69, "asymmetry": 0.0, "isotope": "61Ni", "quadrupole_coupling_size_MHz": 6.63, "highest_NQR_line_MHz": 3.31}, "Ge": {"Vzz_1e21_V_per_m2": -7.45, "asymmetry": 0.94, "isotope": "73Ge", "quadrupole_coupling_size_MHz": 35.3, "highest_NQR_line_MHz": 5.44}}}, "ground_state": {"method": "r²SCAN", "program": "our DFT code", "energy_above_hull_meV_per_atom": 89, "magnetic_order": "none"}, "notes_on_the_results": {"notes": ["At Sr, Ni and Ge, a coarser mesh of k-points may change the gradient by up to a quarter, or by 0.04 × 10²¹ V/m² where it is small.", "Where the asymmetry is near 1, Vzz's sign and axis say little."]}, "run_times": {"this_property": ["Our DFT code, r²SCAN single point with electric field gradients, 2 runs (5 atoms): 24 s (1,944 k-points) and 45 s (4,000 k-points) on 4 vCPUs (AMD EPYC)."]}}